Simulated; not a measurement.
{"formula": "Co2Ge3S3", "space_group": "R-3", "property": "doping limits", "method": {"name": "r²SCAN supercells of the charged native defects, at one k-point, corrected for their size, and set against HSE06's band edges", "program": "VASP 6.6.1, with our DFT code for the band edges and the permittivity, and pydefect 0.10.1 for the correction", "known_error": "Where two crystals' limits differed by 0.75 eV or more, the one with the lower value had reached the higher measured carrier density in 26 of 26 p-type pairs, mostly against three oxides, and 36 of 47 n-type ones, and in wide gaps the limits can be too hopeful by 0.7 eV or more."}, "notes": ["A limit is the Fermi level at which the first of these native defects costs nothing, and says nothing of whether a dopant dissolves or is shallow."], "structure": {"cell": {"a": 11.304, "c": 13.877}, "sites": [["Co", "6c", 0, 0, 0.2447], ["Co", "18f", 0.0004, 0.4981, 0.7563], ["Ge", "18f", 0.0109, 0.8376, 0.3396], ["Ge", "18f", 0.0602, 0.4557, 0.6057], ["S", "18f", 0.0189, 0.8381, 0.8345], ["S", "18f", 0.0538, 0.4529, 0.1002]], "relaxed_in": "r²SCAN", "starting_structure": "a calculated one from the Materials Project"}, "values": {"host_band_gap_eV": 1.19, "p_type_limit_above_valence_band_eV": -0.96, "n_type_limit_below_conduction_band_eV": 0.15, "growth_for_these_limits": "the best for each doping"}, "ground_state": {"method": "r²SCAN", "program": "our DFT code", "energy_above_hull_meV_per_atom": 0, "magnetic_order": "none"}, "notes_on_the_results": {"notes": ["The limits are from vacancies of Co, Ge and S; interstitial Co, Ge and S; the antisites Co on Ge, Co on S, Ge on Co, Ge on S, S on Co and S on Ge. Net charges are in brackets, with any spin. The elements' usual charges are no guide here, so each is taken with its electrons paired at growing charges of both signs, up to one that is too great for it, and beyond 4 only as far as its ions' full charges lead. Unpaired electrons are tried where one of those states has a level for them. A listed state needn't be the defect's stable one anywhere in the gap, and at a high charge may include carriers that the host traps beside it. High spins are tried on an added Co atom, but seldom on those around a defect. A defect that rebuilds its bonds in a way that wasn't calculated may cost less, which would make a limit too hopeful. The supercell has 64 atoms, and its images lie 11.3 Å apart. There, at one mean-value k-point, away from Γ, VASP relaxed 291 defect structures with PBEsol, and then, with r²SCAN, each defect's best at each charge that it held. A relaxation stops, often at its first step in the second functional, once it is predicted to gain under 4 meV more in the first or 8 meV in the second, and that gain is counted. One that runs out of steps may have up to 50 meV left. The size correction (after Kumagai and Oba) uses a static permittivity of 22.", "Aligned by the mean electrostatic potential, HSE06's valence-band top lies 0.14 eV below r²SCAN's, and its conduction-band bottom 0.33 eV above r²SCAN's, whose gap is 0.72 eV with the supercell's settings. HSE06 may make the gap of a non-magnetic compound of Co far too wide, as it does that of pyrite, FeS₂, by over 1 eV, and the limits then too deep. The chemical potentials are bounded by the crystal's competing phases, calculated in our DFT code with r²SCAN at 0 K. Any lower form of its own formula is ignored.", "p-type limit: −0.96 eV, counted from the valence-band top into the gap, and so inside the band. Only with the Fermi level there would interstitial Ge (2+) and S on Ge (2+) cost nothing. This is in the growth that favours p-type doping most, with chemical potentials, counted from the elements at 0 K, of −0.12 eV for Co, −0.09 eV for Ge and −0.94 eV for S, in equilibrium with solid CoGe (structure by analogy). The limit depends on how stable solid CoGe really is, for which only a predicted structure was used.", "In that growth, with the Fermi level at the valence-band top, the formation energies, in the order in which the donors would pin it, are 1.92 eV for interstitial Ge (2+), 1.92 eV for S on Ge (2+), 4.37 eV for interstitial S (4+), 3.40 eV for interstitial Co (3+), 4.66 eV for Ge on Co (4+, spin 1/2), 3.62 eV for interstitial S (3+, spin 1/2), 2.46 eV for interstitial Co (2+, spin 3/2), 3.70 eV for Ge on Co (3+, spin 1), 2.50 eV for Ge on S (2+), 2.62 eV for the S vacancy (2+), 4.19 eV for the Ge vacancy (3+, spin 1/2), 5.67 eV for the Ge vacancy (4+), 4.47 eV for S on Co (3+), 4.49 eV for the Co vacancy (3+), 3.05 eV for Ge on Co (2+, spin 1/2), 1.59 eV for S on Ge (+, spin 1/2), 4.79 eV for Co on S (3+, spin 1), 3.23 eV for interstitial S (2+, spin 1), 3.50 eV for the Ge vacancy (2+, spin 1), 3.66 eV for S on Co (2+, spin 1/2), 5.57 eV for Co on Ge (3+), 3.73 eV for Co on Ge (2+, spin 1/2), 3.84 eV for Co on S (2+, spin 3/2), 1.94 eV for Ge on S (+, spin 1/2), 2.07 eV for interstitial Co (+, spin 1), 4.17 eV for the Co vacancy (2+, spin 1/2), 2.45 eV for Ge on Co (+), 2.46 eV for Co on Ge (+, spin 1), 2.51 eV for the S vacancy (+, spin 1/2), 2.52 eV for interstitial Ge (+, spin 1/2), 2.86 eV for the Ge vacancy (+, spin 3/2), 2.89 eV for Co on S (+, spin 1), 3.05 eV for S on Co (+), 3.06 eV for interstitial S (+, spin 1/2) and 3.25 eV for the Co vacancy (+). Where a defect costs more at a greater charge, by these energies it never takes that charge with the Fermi level in the gap. Interstitial Ge (2+) has 3 S at 2.36 to 2.83 Å, 1 Ge at 2.62 Å and 2 Co at 2.63 to 2.80 Å.", "n-type limit: 0.15 eV, counted from the conduction-band bottom into the gap. With the Fermi level there, interstitial S (2−) and Ge on S (2−) cost nothing. By HSE06's edges that is too near the edge to tell whether n-type doping is hindered. This is in the growth that favours n-type doping most, with chemical potentials, counted from the elements at 0 K, of −0.30 eV for Co, −0.19 eV for Ge and −0.72 eV for S, in equilibrium with solid CoS from our own calculations. The limit depends on how stable solid CoS really is, for which only a predicted structure was used.", "In that growth, with the Fermi level at the conduction-band bottom, the formation energies, in the order in which the acceptors would pin it, are −0.30 eV for interstitial S (2−), −0.30 eV for Ge on S (2−), −0.09 eV for the Ge vacancy (3−, spin 1/2), 0.01 eV for the Ge vacancy (2−, spin 1), 0.11 eV for the Ge vacancy (4−), 0.20 eV for Co on Ge (3−, spin 1), 0.26 eV for S on Ge (3−, spin 1/2), 0.31 eV for Co on Ge (2−, spin 3/2), 0.52 eV for S on Ge (2−), 1.28 eV for interstitial Ge (4−), 1.15 eV for interstitial Co (3−), 1.79 eV for Co on S (4−, spin 1/2), 1.56 eV for Co on S (3−), 2.38 eV for S on Co (4−, spin 1/2), 3.03 eV for S on Co (5−), 0.62 eV for S on Ge (−, spin 1/2), 2.78 eV for the S vacancy (4−), 1.45 eV for interstitial Co (2−, spin 1/2), 0.76 eV for Ge on S (−, spin 1/2), 1.57 eV for interstitial Ge (2−), 2.39 eV for the S vacancy (3−, spin 1/2), 2.51 eV for the Co vacancy (3−), 1.75 eV for the Co vacancy (2−, spin 1/2), 1.75 eV for Co on S (2−, spin 1/2), 1.82 eV for the S vacancy (2−, spin 1), 0.97 eV for Co on Ge (−, spin 2), 3.05 eV for S on Co (3−, spin 1), 1.08 eV for the Ge vacancy (−, spin 3/2), 3.04 eV for S on Co (2−, spin 3/2), 1.90 eV for the Co vacancy (−), 2.23 eV for interstitial Ge (−, spin 1/2), 2.24 eV for Co on S (−, spin 1), 2.26 eV for the S vacancy (−, spin 1/2), 2.29 eV for interstitial Co (−), 3.54 eV for Ge on Co (−) and 4.24 eV for S on Co (−). Where a defect costs more at a greater charge, by these energies it never takes that charge with the Fermi level in the gap. Interstitial S (2−) has 6 Ge at 2.66 to 2.77 Å and 6 S at 3.10 Å.", "The S vacancy (4+), the S vacancy (3+), interstitial Ge (4+), interstitial Ge (3+), Co on S (5+), Co on S (4+), Ge on S (4+), Ge on S (6+), Ge on S (3+), Ge on S (5+), S on Ge (4+) and S on Ge (3+) are left out, since each doesn't hold that charge here, and takes electrons from the valence band or from distant atoms. Interstitial Ge (3−), interstitial S (4−), interstitial S (3−), Co on Ge (4−), Ge on Co (3−), Ge on Co (2−), Ge on S (4−), Ge on S (3−) and S on Ge (4−) are left out, since each doesn't hold that charge here, and gives electrons to the conduction band or to distant atoms. Whether a defect holds a charge was tested only in PBEsol or r²SCAN, so a state that is left out might be held with the Fermi level between r²SCAN's band edge and HSE06's. Both limits lie beyond r²SCAN's own band edges, so such a state could pin the Fermi level sooner. A hole or an electron in a wide orbital that is made of a band's own states is taken to move with that band's edge from r²SCAN to HSE06. The formation energies above include that change, which is 0.29 eV for the Co vacancy (+), 0.29 eV for the Co vacancy (3+), 0.43 eV for the Co vacancy (2+, spin 1/2), 0.14 eV for the Ge vacancy (2+, spin 1), 0.57 eV for the Ge vacancy (4+), 0.33 eV for interstitial Ge (+, spin 1/2), 0.57 eV for Co on Ge (3+), 0.29 eV for Co on Ge (2+, spin 1/2), 0.29 eV for Co on S (3+, spin 1), 0.14 eV for Co on S (2+, spin 3/2), 0.14 eV for Ge on Co (3+, spin 1), 0.14 eV for Ge on Co (2+, spin 1/2), 0.29 eV for Ge on Co (4+, spin 1/2), 0.29 eV for Ge on S (2+), 0.14 eV for Ge on S (+, spin 1/2), 0.29 eV for S on Co (3+), 0.14 eV for S on Co (2+, spin 1/2), 1.30 eV for the Co vacancy (3−), 0.33 eV for the Co vacancy (2−, spin 1/2), 0.33 eV for the S vacancy (2−, spin 1), 1.30 eV for the S vacancy (4−), 0.33 eV for the S vacancy (−, spin 1/2), 0.98 eV for the S vacancy (3−, spin 1/2), 0.33 eV for Co on S (4−, spin 1/2), 0.65 eV for Ge on Co (−), 0.65 eV for S on Co (−), 0.65 eV for S on Co (3−, spin 1), 1.30 eV for S on Co (5−), 0.33 eV for S on Co (2−, spin 3/2) and 0.65 eV for S on Co (4−, spin 1/2). Far inside a band, a charge state that wasn't calculated can form first. So may one that the defect doesn't hold at the band's edge. Such a limit can therefore be too hopeful, by up to about 1 eV.", "The remaining notes are on the crystal's structure and ground state.", "At its size, the gap in r²SCAN is typically 20 to 40% too narrow, by our tests, and can be under half the real one."]}, "run_times": {"this_property": ["Our DFT code, r²SCAN single point (32 atoms, 3×3×3 k-mesh): 19 s on 4 vCPUs (Intel Xeon 6975P-C).", "Our DFT code, HSE06 single point with band energies (32 atoms, 32 k-points, bands at 1 k-point): 2.2 min on 32 vCPUs (AMD EPYC).", "Our DFT code, HSE06 single point (32 atoms, 32 k-points): 4.6 min on 16 vCPUs (AMD EPYC).", "Our DFT code, r²SCAN single point with band energies (32 atoms, 54 k-points, bands at 4 k-points): 10 s on 16 vCPUs (AMD EPYC).", "Our DFT code, r²SCAN DFPT Γ-point phonons, permittivity and Born charges with their ground state (32 atoms, 54 k-points, further k-points of its own for the field's response): 10 s on one H100 GPU.", "pydefect, finite-size charge corrections, 394 runs: 1 to 4 s each on 4 vCPUs, summing to 14 min.", "Its runs, timed or not, include those on the perfect crystal, and any on an element, but not those behind its hull of competing phases."]}}